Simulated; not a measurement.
{"subject": "A step of wet etching: the Si–N bond of Si(NH₂)₂(OH)–NHSiH₃, attacked in water by water, helped by NH₄⁺, with 3 further water molecules", "context": "The cluster is a free molecule that stands for one site of silicon nitride, with no lattice to hold it. The etchant is met in ammonium salts. Clusters and etchants are crossed systematically, so this needn't be a workable etch, and one step's rate isn't a film's etch rate.", "cluster_smiles": "N[Si:1](N)(O)[NH:2][SiH3]", "etchant_smiles": "[OH2:3].[NH4+]", "numbered_atoms": "1 is the centre, 2 leaves it, and 3 or an atom like it attacks. Protons on N, O, S and halogens are free to move, so the names are of the starting forms.", "total_charge": 1, "method": {"search": "A learned potential (OrbMol-v2), with a correction for the solvent that we fitted to DFT, searched at random for the complexes, intermediates and saddles, with protons passing directly or by way of the other molecules. It kept only paths on which the named etchant breaks the named bond, though a water may bind the centre too, and which leave the cluster's other bonds whole. So an attack by another of the molecules, on another bond or on a capping group may be faster. Most of that search ran on a quicker network that we taught to copy the potential, which then refined the lowest. All structures are closed shells, so no path by way of radicals, or of the solid's own electrons and holes, was searched.", "structures_and_vibrations": "B3LYP-D4 in PySCF, in a C-PCM continuum of water with SMD's radii (but at least 2 Å for metals), then converged the lowest candidates, followed each saddle downhill to both its ends by relaxations in short steps, and gave the vibrations, by differences of its forces. Its basis is def2-SVP on H to F, and def2-TZVP on heavier atoms without the main groups' f functions, with diffuse functions on N, chalcogens and halogens. Every structure, vibration and energy here is from DFT or beyond. ", "energies": "Final energies are single points by PySCF, in the def2-TZVPD basis with density fitting, in SMD's continuum of water at 25 °C, with SMD18's radii for Br and I and at least 2 Å for each metal. Elements past Kr have def2's scalar-relativistic core potentials, and there is no other relativity, no spin–orbit coupling and no counterpoise correction. The second continuum is C-PCM, with 1.2 times the van der Waals radii (1.32 Å for H, and at least 2.4 Å for metals) and no surface tensions. The values in a vacuum are on the same structures. There most ions with two or more negative charges don't bind their last electrons, which only the basis holds in. CCSD(T) is a composite estimate of its basis limit in a vacuum, with ωB97M-V's solvation energy added: Hartree–Fock in quadruple zeta, MP2's correlation extrapolated from triple and quadruple zeta (both by PySCF), and Psi4's DLPNO-CCSD(T) less its local MP2 in triple zeta, with its normal cut-offs, but for a tight one on pairs and looser ones on triples. The bases are jun-cc-pV(n+d)Z for H, B to F and Al to Cl, cc-pwCVnZ for the d block, and aug-cc-pwCVnZ less its highest diffuse shell for the heavier p block, with core potentials from Cu on. The d block's outer cores and the heavier p block's d shells are correlated, and other cores are frozen. On 14 small reactions of ours, the local approximation was 0.014 eV (0.6% of their mean size) from canonical CCSD(T) on average, and at most 0.04 eV (3%), and bound every complex a little too weakly.", "charges_and_bond_orders": "Charges, Wiberg's bond orders (both in intrinsic atomic orbitals) and frontier levels are ωB97M-V's in SMD. Atoms are numbered by their lines in that point's own structure, and angles are in degrees.", "free_energies": "A free energy adds to each method's energy the zero-point and thermal terms of a rigid rotor and harmonic oscillator, with Grimme's free-rotor entropy for soft modes, at 1 mol/L. Each state is the lowest arrangement that was found for it, with no symmetry number or entropy of conformers, so values are for one bond. Changes of conformer and of hydrogen bonds, the moves of protons away from an intermediate's centre or within the reactants' and products' complexes, and a metal's uptake of water are all taken to be fast.", "barriers_and_rates": "The barrier is the largest rise in free energy along the path, from the separate reactants, their complex, or any intermediate that is reached before that rise's top. B3LYP-D4, with estimated thermal terms, judges which minima off the path are so reached. But where such a minimum seemed deep enough to raise the barrier, and its way in lay within about 30 kJ/mol of that top, ωB97M-V at 25 °C settles it for all methods. Every method's barrier is along the path that is lowest by ωB97M-V, which needn't be its own lowest. Rates are Eyring's, with no tunnelling or recrossing. The continuum is that of pure water at 25 °C at every temperature, which is a rough stand-in for a hot or concentrated bath, and its own entropy is counted in the energy. Bringing molecules together costs a gas's entropy here, so a barrier from the separate reactants probably grows too fast with temperature, by roughly 15 kJ/mol in 100 K, and these rates give no reliable activation energy."}, "known_errors": "These calculations missed their check against measurements, in every method. On 31 measured rates of molecules in water, ωB97M-V's barriers are 13 kJ/mol (17%) off on average, which is over a hundredfold in rate. It orders 49 of 53 clearly different pairs of molecules' rates rightly, but its differences are about as far off as the measured ones are large. Against 19 etch rates of Si, Ge and their compounds, each taken as one site's barrier, it's 27 kJ/mol (30%) off, and orders only 16 of 21 clear pairs rightly, so it doesn't predict selectivities. Its 22 activation energies are 30 kJ/mol (51%) too low on average. No molecule tested an oxidation, fluoride's attack on Si, or any bond of Si or Ge but Si–O, and nothing tested HfO₂, ZrO₂, a low-k film or any III–V compound but AlN. For Si–N bonds, ωB97M-V's barriers are 38 kJ/mol (40%) too low on average against six etch rates of silicon nitride, and they wrongly make it faster than silica in dilute HF. Water's own path also runs in such a bath, so a barrier above water's doesn't mean that this etchant slows the step. In our own tests, three new searches in place of the one, with an earlier and less thorough way of following them up, moved 102 barriers by 4 kJ/mol (6%) on average, 13 of them by over 10, and by at most 26. Converging and vibrating the structures again in a triple-zeta basis on every atom moved 21 smaller cases' barriers by 1.2 kJ/mol (1.4%) on average, and by at most 4. The forces leave out the grid's response. Adding it, on a finer grid, moved 34 structures' free energies by 0.3 kJ/mol on average (0.4% of a typical barrier), and by at most 3.", "separate_reactants": {"about": "The zero of every level is the cluster alone at 1 mol/L, and the etchant together with its waters at 1 mol/L, each in the continuum. The etchant's waters are arranged as in a further search, for forms with fewer hydrogen bonds, whose softer vibrations lower the free energy. ", "cluster": {"centre": "Si2", "centre's_charge": 1.8, "centre's_neighbours": [{"atoms": "Si2–N5", "group": "NH(Si), which leaves", "length_ang": 1.723, "bond_order": 0.75, "charge": -1.21, "hydrogen_bonds_accepted": 0}, {"atoms": "Si2–N1", "group": "NH₂", "length_ang": 1.705, "bond_order": 0.84, "charge": -1.05, "hydrogen_bonds_accepted": 0, "angle_from_the_leaving_atom": 107}, {"atoms": "Si2–N3", "group": "NH₂", "length_ang": 1.713, "bond_order": 0.81, "charge": -1.06, "hydrogen_bonds_accepted": 0, "angle_from_the_leaving_atom": 121}, {"atoms": "Si2–O4", "group": "OH", "length_ang": 1.667, "bond_order": 0.7, "charge": -0.92, "hydrogen_bonds_accepted": 0, "angle_from_the_leaving_atom": 100}], "highest_filled_eV": -9.376, "lowest_empty_eV": 0.776}, "etchant_with_its_waters": {"molecules": "NH₄⁺ + 4 H₂O", "highest_filled_eV": -11.827, "imaginary_modes_counted_as_real_per_cm": ["42i", "26i", "24i"]}}, "mechanism": "associative: the centre takes a new group, and the bond breaks afterwards", "lowest_path_found": [{"point": "the reactants' complex", "molecules": "Si₂H₉N₃O + NH₄⁺ + 4 H₂O", "free_energy_at_25_C_kJ_per_mol": {"ωB97M-V": 32.9, "PBE0-D3(BJ)": 17.0, "r²SCAN-D4": 13.0, "LC-ωPBE-D3(BJ)": 30.2, "ωB97M-V in C-PCM": 34.6}, "energy_without_thermal_terms_by_ωB97M-V_kJ_per_mol": -58.6, "centre": "Si2", "centre's_charge": 1.78, "centre's_neighbours": [{"atoms": "Si2–N5", "group": "NH(Si), which leaves", "length_ang": 1.715, "bond_order": 0.78, "charge": -1.2, "hydrogen_bonds_accepted": 0}, {"atoms": "Si2–N1", "group": "NH₂", "length_ang": 1.71, "bond_order": 0.82, "charge": -1.05, "hydrogen_bonds_accepted": 0, "angle_from_the_leaving_atom": 106}, {"atoms": "Si2–N3", "group": "NH₃", "length_ang": 1.854, "bond_order": 0.51, "charge": -0.81, "hydrogen_bonds_accepted": 0, "angle_from_the_leaving_atom": 107}, {"atoms": "Si2–O4", "group": "O", "length_ang": 1.585, "bond_order": 0.98, "charge": -1.06, "hydrogen_bonds_accepted": 2, "angle_from_the_leaving_atom": 114}]}, {"point": "saddle 1", "what": "Between the two ends of its descents, Si2–O9 forms and H22 moves from O9 to N8.", "unstable_mode_per_cm": "112i", "that_mode_mostly_changes": ["Si2–O9"], "free_energy_at_25_C_kJ_per_mol": {"ωB97M-V": 52.1, "PBE0-D3(BJ)": 48.8, "r²SCAN-D4": 42.6, "LC-ωPBE-D3(BJ)": 53.7, "ωB97M-V in C-PCM": 56.3}, "energy_without_thermal_terms_by_ωB97M-V_kJ_per_mol": -29.7, "centre": "Si2", "centre's_charge": 1.78, "centre's_neighbours": [{"atoms": "Si2–N5", "group": "NH(Si), which leaves", "length_ang": 1.71, "bond_order": 0.79, "charge": -1.2, "hydrogen_bonds_accepted": 0}, {"atoms": "Si2–N1", "group": "NH₂", "length_ang": 1.688, "bond_order": 0.89, "charge": -1.03, "hydrogen_bonds_accepted": 0, "angle_from_the_leaving_atom": 120}, {"atoms": "Si2–N3", "group": "NH₃", "length_ang": 1.877, "bond_order": 0.52, "charge": -0.78, "hydrogen_bonds_accepted": 0, "angle_from_the_leaving_atom": 103}, {"atoms": "Si2–O4", "group": "OH", "length_ang": 1.648, "bond_order": 0.74, "charge": -0.89, "hydrogen_bonds_accepted": 1, "angle_from_the_leaving_atom": 112}, {"atoms": "Si2–O9", "group": "OH₂", "length_ang": 2.46, "bond_order": 0.16, "charge": -0.79, "hydrogen_bonds_accepted": 0, "angle_from_the_leaving_atom": 86}], "other_imaginary_modes_counted_as_real_per_cm": ["8i"]}, {"point": "intermediate 1", "what": "an adduct", "molecules": "Si₂H₁₁N₃O₂ + NH₄⁺ + 3 H₂O", "free_energy_at_25_C_kJ_per_mol": {"ωB97M-V": 5.1, "PBE0-D3(BJ)": -3.5, "r²SCAN-D4": -10.5, "LC-ωPBE-D3(BJ)": 3.4, "ωB97M-V in C-PCM": 5.0}, "energy_without_thermal_terms_by_ωB97M-V_kJ_per_mol": -101.4, "centre": "Si2", "centre's_charge": 1.76, "centre's_neighbours": [{"atoms": "Si2–N5", "group": "NH(Si), which leaves", "length_ang": 1.737, "bond_order": 0.76, "charge": -1.18, "hydrogen_bonds_accepted": 0}, {"atoms": "Si2–N1", "group": "NH₂", "length_ang": 1.753, "bond_order": 0.74, "charge": -1.01, "hydrogen_bonds_accepted": 1, "angle_from_the_leaving_atom": 124}, {"atoms": "Si2–N3", "group": "NH₃", "length_ang": 2.035, "bond_order": 0.4, "charge": -0.76, "hydrogen_bonds_accepted": 0, "angle_from_the_leaving_atom": 89}, {"atoms": "Si2–O4", "group": "OH", "length_ang": 1.693, "bond_order": 0.67, "charge": -0.89, "hydrogen_bonds_accepted": 1, "angle_from_the_leaving_atom": 118}, {"atoms": "Si2–O9", "group": "OH", "length_ang": 1.758, "bond_order": 0.56, "charge": -0.88, "hydrogen_bonds_accepted": 1, "angle_from_the_leaving_atom": 94}]}, {"point": "saddle 2", "what": "Between the two ends of its descents, H17 moves from N8 to N5.", "unstable_mode_per_cm": "1092i", "that_mode_mostly_changes": ["N5–H17", "N8–H17"], "free_energy_at_25_C_kJ_per_mol": {"ωB97M-V": 27.9, "PBE0-D3(BJ)": 14.8, "r²SCAN-D4": 4.5, "LC-ωPBE-D3(BJ)": 20.5, "ωB97M-V in C-PCM": 36.9}, "energy_without_thermal_terms_by_ωB97M-V_kJ_per_mol": -58.1, "centre": "Si2", "centre's_charge": 1.77, "centre's_neighbours": [{"atoms": "Si2–N5", "group": "NH(Si), which leaves", "length_ang": 1.887, "bond_order": 0.53, "charge": -1.06, "hydrogen_bonds_accepted": 1}, {"atoms": "Si2–N1", "group": "NH₂", "length_ang": 1.748, "bond_order": 0.75, "charge": -1.01, "hydrogen_bonds_accepted": 1, "angle_from_the_leaving_atom": 94}, {"atoms": "Si2–N3", "group": "NH₃", "length_ang": 2.005, "bond_order": 0.42, "charge": -0.77, "hydrogen_bonds_accepted": 0, "angle_from_the_leaving_atom": 177}, {"atoms": "Si2–O4", "group": "OH", "length_ang": 1.667, "bond_order": 0.73, "charge": -0.93, "hydrogen_bonds_accepted": 0, "angle_from_the_leaving_atom": 94}, {"atoms": "Si2–O10", "group": "OH", "length_ang": 1.679, "bond_order": 0.69, "charge": -0.92, "hydrogen_bonds_accepted": 0, "angle_from_the_leaving_atom": 88}], "other_changing_bonds": [{"atoms": "N5–H17", "length_ang": 1.331, "bond_order": 0.4}, {"atoms": "N8–H17", "length_ang": 1.279, "bond_order": 0.46}]}, {"point": "intermediate 2", "what": "an adduct", "molecules": "Si₂H₁₂N₃O₂⁺ + NH₃ + 3 H₂O", "free_energy_at_25_C_kJ_per_mol": {"ωB97M-V": 8.2, "PBE0-D3(BJ)": 3.2, "r²SCAN-D4": -5.2, "LC-ωPBE-D3(BJ)": 5.8, "ωB97M-V in C-PCM": 12.7}, "energy_without_thermal_terms_by_ωB97M-V_kJ_per_mol": -89.7, "centre": "Si2", "centre's_charge": 1.78, "centre's_neighbours": [{"atoms": "Si2–N5", "group": "NH₂(Si), which leaves", "length_ang": 2.0, "bond_order": 0.42, "charge": -0.93, "hydrogen_bonds_accepted": 0}, {"atoms": "Si2–N1", "group": "NH₂", "length_ang": 1.707, "bond_order": 0.84, "charge": -1.03, "hydrogen_bonds_accepted": 0, "angle_from_the_leaving_atom": 90}, {"atoms": "Si2–N3", "group": "NH₃", "length_ang": 1.967, "bond_order": 0.44, "charge": -0.76, "hydrogen_bonds_accepted": 0, "angle_from_the_leaving_atom": 179}, {"atoms": "Si2–O4", "group": "OH", "length_ang": 1.667, "bond_order": 0.68, "charge": -0.9, "hydrogen_bonds_accepted": 1, "angle_from_the_leaving_atom": 87}, {"atoms": "Si2–O9", "group": "OH", "length_ang": 1.661, "bond_order": 0.73, "charge": -0.94, "hydrogen_bonds_accepted": 0, "angle_from_the_leaving_atom": 93}]}, {"point": "saddle 3", "what": "Between the two ends of its descents, H22 moves from O7 to N8.", "unstable_mode_per_cm": "816i", "that_mode_mostly_changes": ["N8–H22", "O7–H22"], "free_energy_at_25_C_kJ_per_mol": {"ωB97M-V": 11.5, "PBE0-D3(BJ)": 1.4, "r²SCAN-D4": -10.9, "LC-ωPBE-D3(BJ)": 4.2, "ωB97M-V in C-PCM": 18.1}, "energy_without_thermal_terms_by_ωB97M-V_kJ_per_mol": -74.2, "note": "By ωB97M-V, with the thermal terms, it lies under a neighbouring minimum, and so is no barrier from that side.", "centre": "Si2", "centre's_charge": 1.77, "centre's_neighbours": [{"atoms": "Si2–N5", "group": "NH₂(Si), which leaves", "length_ang": 2.016, "bond_order": 0.4, "charge": -0.93, "hydrogen_bonds_accepted": 0}, {"atoms": "Si2–N1", "group": "NH₃", "length_ang": 1.973, "bond_order": 0.45, "charge": -0.77, "hydrogen_bonds_accepted": 0, "angle_from_the_leaving_atom": 175}, {"atoms": "Si2–N3", "group": "NH₂", "length_ang": 1.712, "bond_order": 0.84, "charge": -1.04, "hydrogen_bonds_accepted": 0, "angle_from_the_leaving_atom": 89}, {"atoms": "Si2–O4", "group": "OH", "length_ang": 1.679, "bond_order": 0.69, "charge": -0.9, "hydrogen_bonds_accepted": 0, "angle_from_the_leaving_atom": 85}, {"atoms": "Si2–O7", "group": "OH", "length_ang": 1.638, "bond_order": 0.75, "charge": -0.97, "hydrogen_bonds_accepted": 2, "angle_from_the_leaving_atom": 92}], "other_changing_bonds": [{"atoms": "O7–H22", "length_ang": 1.211, "bond_order": 0.42}, {"atoms": "N8–H22", "length_ang": 1.286, "bond_order": 0.44}]}, {"point": "intermediate 3", "what": "an adduct", "molecules": "Si₂H₁₁N₃O₂ + NH₄⁺ + 3 H₂O", "free_energy_at_25_C_kJ_per_mol": {"ωB97M-V": 17.2, "PBE0-D3(BJ)": 6.1, "r²SCAN-D4": -3.5, "LC-ωPBE-D3(BJ)": 9.6, "ωB97M-V in C-PCM": 28.7}, "energy_without_thermal_terms_by_ωB97M-V_kJ_per_mol": -80.6, "centre": "Si2", "centre's_charge": 1.76, "centre's_neighbours": [{"atoms": "Si2–N5", "group": "NH₂(Si), which leaves", "length_ang": 2.076, "bond_order": 0.37, "charge": -0.93, "hydrogen_bonds_accepted": 0}, {"atoms": "Si2–N1", "group": "NH₂", "length_ang": 1.75, "bond_order": 0.74, "charge": -1.01, "hydrogen_bonds_accepted": 1, "angle_from_the_leaving_atom": 88}, {"atoms": "Si2–N3", "group": "NH₃", "length_ang": 1.973, "bond_order": 0.43, "charge": -0.76, "hydrogen_bonds_accepted": 0, "angle_from_the_leaving_atom": 176}, {"atoms": "Si2–O4", "group": "O", "length_ang": 1.607, "bond_order": 0.87, "charge": -1.04, "hydrogen_bonds_accepted": 3, "angle_from_the_leaving_atom": 91}, {"atoms": "Si2–O9", "group": "OH", "length_ang": 1.674, "bond_order": 0.71, "charge": -0.91, "hydrogen_bonds_accepted": 0, "angle_from_the_leaving_atom": 90}]}, {"point": "saddle 4", "what": "Between the two ends of its descents, Si2–N5 breaks.", "unstable_mode_per_cm": "139i", "that_mode_mostly_changes": ["Si2–N5"], "free_energy_at_25_C_kJ_per_mol": {"ωB97M-V": 20.3, "PBE0-D3(BJ)": 11.4, "r²SCAN-D4": 1.3, "LC-ωPBE-D3(BJ)": 16.6, "ωB97M-V in C-PCM": 31.8}, "energy_without_thermal_terms_by_ωB97M-V_kJ_per_mol": -72.3, "centre": "Si2", "centre's_charge": 1.79, "centre's_neighbours": [{"atoms": "Si2–N5", "group": "NH₂(Si), which leaves", "length_ang": 2.499, "bond_order": 0.19, "charge": -0.98, "hydrogen_bonds_accepted": 0}, {"atoms": "Si2–N1", "group": "NH₂", "length_ang": 1.735, "bond_order": 0.77, "charge": -1.01, "hydrogen_bonds_accepted": 1, "angle_from_the_leaving_atom": 84}, {"atoms": "Si2–N3", "group": "NH₃", "length_ang": 1.908, "bond_order": 0.48, "charge": -0.77, "hydrogen_bonds_accepted": 0, "angle_from_the_leaving_atom": 175}, {"atoms": "Si2–O4", "group": "O", "length_ang": 1.588, "bond_order": 0.93, "charge": -1.03, "hydrogen_bonds_accepted": 3, "angle_from_the_leaving_atom": 86}, {"atoms": "Si2–O9", "group": "OH", "length_ang": 1.656, "bond_order": 0.74, "charge": -0.91, "hydrogen_bonds_accepted": 0, "angle_from_the_leaving_atom": 85}], "other_imaginary_modes_counted_as_real_per_cm": ["30i"]}, {"point": "the products' complex", "molecules": "SiH₉N₂O₃⁺ + SiH₅N + NH₃ + 2 H₂O", "free_energy_at_25_C_kJ_per_mol": {"ωB97M-V": -47.7, "PBE0-D3(BJ)": -54.7, "r²SCAN-D4": -67.7, "LC-ωPBE-D3(BJ)": -49.6, "ωB97M-V in C-PCM": -43.1}, "energy_without_thermal_terms_by_ωB97M-V_kJ_per_mol": -145.6, "centre": "Si2", "centre's_charge": 1.85, "centre's_neighbours": [{"atoms": "Si2–N5", "group": "NH₂(Si), which leaves", "length_ang": 3.961, "bond_order": 0, "charge": -1.0, "hydrogen_bonds_accepted": 1}, {"atoms": "Si2–N1", "group": "NH₃", "length_ang": 1.95, "bond_order": 0.45, "charge": -0.76, "hydrogen_bonds_accepted": 0}, {"atoms": "Si2–N3", "group": "NH₃", "length_ang": 1.972, "bond_order": 0.44, "charge": -0.76, "hydrogen_bonds_accepted": 0}, {"atoms": "Si2–O4", "group": "OH", "length_ang": 1.644, "bond_order": 0.76, "charge": -0.95, "hydrogen_bonds_accepted": 0}, {"atoms": "Si2–O7", "group": "OH", "length_ang": 1.652, "bond_order": 0.73, "charge": -0.91, "hydrogen_bonds_accepted": 1}, {"atoms": "Si2–O10", "group": "OH", "length_ang": 1.665, "bond_order": 0.71, "charge": -0.92, "hydrogen_bonds_accepted": 0}], "imaginary_modes_counted_as_real_per_cm": ["21i"]}], "barrier": {"at_25_C_kJ_per_mol": {"ωB97M-V": 52.1, "PBE0-D3(BJ)": 48.8, "r²SCAN-D4": 42.6, "LC-ωPBE-D3(BJ)": 53.7, "ωB97M-V in C-PCM": 56.3}, "range_over_the_methods_kJ_per_mol": 13.7, "that_range_as_percent_of_ωB97M-V's_barrier": 26, "by_ωB97M-V_it_runs": "from the separate reactants to saddle 1", "its_parts_by_ωB97M-V_kJ_per_mol": {"energy_in_a_vacuum": -59.0, "the_continuum": 29.3, "zero_point_energy": 19.7, "thermal_enthalpy": -8.2, "minus_T_times_entropy": 70.3}, "the_same_rise_by_the_structures'_B3LYP-D4_kJ_per_mol": 54.7}, "rates": [{"celsius": 25, "barrier_by_ωB97M-V_kJ_per_mol": 52.1, "log10_of_the_rate_per_second_with_1_mol_per_L_of_etchant": {"ωB97M-V": 3.7, "PBE0-D3(BJ)": 4.3, "r²SCAN-D4": 5.3, "LC-ωPBE-D3(BJ)": 3.4, "ωB97M-V in C-PCM": 2.9}, "log10_of_the_dilute_rate_constant_from_the_separate_reactants_by_ωB97M-V_L_per_mol_s": 3.7}, {"celsius": 80, "barrier_by_ωB97M-V_kJ_per_mol": 64.8, "log10_of_the_rate_per_second_with_1_mol_per_L_of_etchant": {"ωB97M-V": 3.3, "PBE0-D3(BJ)": 3.8, "r²SCAN-D4": 4.7, "LC-ωPBE-D3(BJ)": 3.0, "ωB97M-V in C-PCM": 2.7}}], "another_path": {"mechanism": "associative: the centre takes a new group, and the bond breaks afterwards", "points": ["the reactants' complex", "saddle 1", "intermediate 1", {"point": "saddle 5", "what": "Between the two ends of its descents, H13 moves from O9 to N1.", "unstable_mode_per_cm": "1000i", "that_mode_mostly_changes": ["N1–H13", "O9–H13"], "free_energy_at_25_C_kJ_per_mol": {"ωB97M-V": 23.9, "PBE0-D3(BJ)": 7.4, "r²SCAN-D4": -4.3, "LC-ωPBE-D3(BJ)": 16.6, "ωB97M-V in C-PCM": 30.6}, "energy_without_thermal_terms_by_ωB97M-V_kJ_per_mol": -73.9, "centre": "Si2", "centre's_charge": 1.78, "centre's_neighbours": [{"atoms": "Si2–N5", "group": "NH(Si), which leaves", "length_ang": 1.739, "bond_order": 0.76, "charge": -1.19, "hydrogen_bonds_accepted": 0}, {"atoms": "Si2–N1", "group": "NH₂", "length_ang": 1.852, "bond_order": 0.57, "charge": -0.89, "hydrogen_bonds_accepted": 1, "angle_from_the_leaving_atom": 95}, {"atoms": "Si2–N3", "group": "NH₃", "length_ang": 2.056, "bond_order": 0.39, "charge": -0.76, "hydrogen_bonds_accepted": 0, "angle_from_the_leaving_atom": 88}, {"atoms": "Si2–O4", "group": "OH", "length_ang": 1.681, "bond_order": 0.71, "charge": -0.92, "hydrogen_bonds_accepted": 0, "angle_from_the_leaving_atom": 120}, {"atoms": "Si2–O10", "group": "OH", "length_ang": 1.679, "bond_order": 0.69, "charge": -0.9, "hydrogen_bonds_accepted": 1, "angle_from_the_leaving_atom": 121}], "other_changing_bonds": [{"atoms": "N1–H13", "length_ang": 1.313, "bond_order": 0.42}, {"atoms": "O9–H13", "length_ang": 1.204, "bond_order": 0.44}]}, {"point": "intermediate 4", "what": "an adduct", "molecules": "Si₂H₁₂N₃O₂⁺ + NH₃ + 3 H₂O", "free_energy_at_25_C_kJ_per_mol": {"ωB97M-V": -12.1, "PBE0-D3(BJ)": -20.9, "r²SCAN-D4": -29.4, "LC-ωPBE-D3(BJ)": -16.2, "ωB97M-V in C-PCM": -2.5}, "energy_without_thermal_terms_by_ωB97M-V_kJ_per_mol": -113.7, "centre": "Si2", "centre's_charge": 1.79, "centre's_neighbours": [{"atoms": "Si2–N5", "group": "NH(Si), which leaves", "length_ang": 1.759, "bond_order": 0.69, "charge": -1.18, "hydrogen_bonds_accepted": 1}, {"atoms": "Si2–N1", "group": "NH₃", "length_ang": 1.968, "bond_order": 0.43, "charge": -0.76, "hydrogen_bonds_accepted": 0, "angle_from_the_leaving_atom": 92}, {"atoms": "Si2–N3", "group": "NH₃", "length_ang": 1.996, "bond_order": 0.43, "charge": -0.75, "hydrogen_bonds_accepted": 0, "angle_from_the_leaving_atom": 91}, {"atoms": "Si2–O4", "group": "OH", "length_ang": 1.642, "bond_order": 0.77, "charge": -0.95, "hydrogen_bonds_accepted": 0, "angle_from_the_leaving_atom": 118}, {"atoms": "Si2–O10", "group": "OH", "length_ang": 1.648, "bond_order": 0.77, "charge": -0.93, "hydrogen_bonds_accepted": 0, "angle_from_the_leaving_atom": 118}]}, {"point": "saddle 6", "what": "Between the two ends of its descents, Si2–O10 forms.", "unstable_mode_per_cm": "60i", "that_mode_mostly_changes": ["Si2–O10"], "free_energy_at_25_C_kJ_per_mol": {"ωB97M-V": 22.1, "PBE0-D3(BJ)": 23.3, "r²SCAN-D4": 12.0, "LC-ωPBE-D3(BJ)": 22.7, "ωB97M-V in C-PCM": 25.7}, "energy_without_thermal_terms_by_ωB97M-V_kJ_per_mol": -66.6, "centre": "Si2", "centre's_charge": 1.79, "centre's_neighbours": [{"atoms": "Si2–N5", "group": "NH(Si), which leaves", "length_ang": 1.73, "bond_order": 0.73, "charge": -1.2, "hydrogen_bonds_accepted": 0}, {"atoms": "Si2–N1", "group": "NH₃", "length_ang": 1.957, "bond_order": 0.45, "charge": -0.76, "hydrogen_bonds_accepted": 0, "angle_from_the_leaving_atom": 99}, {"atoms": "Si2–N3", "group": "NH₃", "length_ang": 1.95, "bond_order": 0.45, "charge": -0.75, "hydrogen_bonds_accepted": 0, "angle_from_the_leaving_atom": 100}, {"atoms": "Si2–O4", "group": "OH", "length_ang": 1.691, "bond_order": 0.68, "charge": -0.91, "hydrogen_bonds_accepted": 0, "angle_from_the_leaving_atom": 103}, {"atoms": "Si2–O7", "group": "OH", "length_ang": 1.688, "bond_order": 0.68, "charge": -0.89, "hydrogen_bonds_accepted": 1, "angle_from_the_leaving_atom": 102}, {"atoms": "Si2–O10", "group": "OH₂", "length_ang": 2.673, "bond_order": 0.11, "charge": -0.81, "hydrogen_bonds_accepted": 0, "angle_from_the_leaving_atom": 178}]}, {"point": "intermediate 5", "what": "an adduct", "molecules": "Si₂H₁₄N₃O₃⁺ + NH₃ + 2 H₂O", "free_energy_at_25_C_kJ_per_mol": {"ωB97M-V": 12.1, "PBE0-D3(BJ)": 9.6, "r²SCAN-D4": -3.3, "LC-ωPBE-D3(BJ)": 7.7, "ωB97M-V in C-PCM": 14.5}, "energy_without_thermal_terms_by_ωB97M-V_kJ_per_mol": -84.4, "centre": "Si2", "centre's_charge": 1.76, "centre's_neighbours": [{"atoms": "Si2–N5", "group": "NH(Si), which leaves", "length_ang": 1.776, "bond_order": 0.66, "charge": -1.19, "hydrogen_bonds_accepted": 0}, {"atoms": "Si2–N1", "group": "NH₃", "length_ang": 1.98, "bond_order": 0.43, "charge": -0.75, "hydrogen_bonds_accepted": 0, "angle_from_the_leaving_atom": 94}, {"atoms": "Si2–N3", "group": "NH₃", "length_ang": 1.979, "bond_order": 0.43, "charge": -0.75, "hydrogen_bonds_accepted": 0, "angle_from_the_leaving_atom": 93}, {"atoms": "Si2–O4", "group": "OH", "length_ang": 1.733, "bond_order": 0.6, "charge": -0.93, "hydrogen_bonds_accepted": 0, "angle_from_the_leaving_atom": 92}, {"atoms": "Si2–O7", "group": "OH", "length_ang": 1.74, "bond_order": 0.6, "charge": -0.9, "hydrogen_bonds_accepted": 1, "angle_from_the_leaving_atom": 93}, {"atoms": "Si2–O10", "group": "OH₂", "length_ang": 1.907, "bond_order": 0.42, "charge": -0.74, "hydrogen_bonds_accepted": 0, "angle_from_the_leaving_atom": 178}]}, {"point": "saddle 7", "what": "Between the two ends of its descents, H31 moves from O10 to N8.", "unstable_mode_per_cm": "367i", "that_mode_mostly_changes": ["N8–H31", "O10–H31"], "free_energy_at_25_C_kJ_per_mol": {"ωB97M-V": 9.5, "PBE0-D3(BJ)": 5.8, "r²SCAN-D4": -8.2, "LC-ωPBE-D3(BJ)": 4.1, "ωB97M-V in C-PCM": 11.3}, "energy_without_thermal_terms_by_ωB97M-V_kJ_per_mol": -82.5, "note": "By ωB97M-V, with the thermal terms, it lies under a neighbouring minimum, and so is no barrier from that side.", "centre": "Si2", "centre's_charge": 1.76, "centre's_neighbours": [{"atoms": "Si2–N5", "group": "NH(Si), which leaves", "length_ang": 1.781, "bond_order": 0.66, "charge": -1.19, "hydrogen_bonds_accepted": 0}, {"atoms": "Si2–N1", "group": "NH₃", "length_ang": 1.984, "bond_order": 0.42, "charge": -0.75, "hydrogen_bonds_accepted": 0, "angle_from_the_leaving_atom": 93}, {"atoms": "Si2–N3", "group": "NH₃", "length_ang": 1.984, "bond_order": 0.42, "charge": -0.75, "hydrogen_bonds_accepted": 0, "angle_from_the_leaving_atom": 93}, {"atoms": "Si2–O4", "group": "OH", "length_ang": 1.737, "bond_order": 0.59, "charge": -0.93, "hydrogen_bonds_accepted": 0, "angle_from_the_leaving_atom": 91}, {"atoms": "Si2–O7", "group": "OH", "length_ang": 1.744, "bond_order": 0.59, "charge": -0.9, "hydrogen_bonds_accepted": 1, "angle_from_the_leaving_atom": 92}, {"atoms": "Si2–O10", "group": "OH₂", "length_ang": 1.877, "bond_order": 0.45, "charge": -0.76, "hydrogen_bonds_accepted": 0, "angle_from_the_leaving_atom": 178}], "other_changing_bonds": [{"atoms": "N8–H31", "length_ang": 1.389, "bond_order": 0.35}, {"atoms": "O10–H31", "length_ang": 1.134, "bond_order": 0.5}], "other_imaginary_modes_counted_as_real_per_cm": ["38i"]}, {"point": "intermediate 6", "what": "an adduct", "molecules": "Si₂H₁₃N₃O₃ + NH₄⁺ + 2 H₂O", "free_energy_at_25_C_kJ_per_mol": {"ωB97M-V": 1.1, "PBE0-D3(BJ)": -2.8, "r²SCAN-D4": -15.0, "LC-ωPBE-D3(BJ)": -4.8, "ωB97M-V in C-PCM": 11.9}, "energy_without_thermal_terms_by_ωB97M-V_kJ_per_mol": -109.2, "centre": "Si2", "centre's_charge": 1.75, "centre's_neighbours": [{"atoms": "Si2–N5", "group": "NH(Si), which leaves", "length_ang": 1.829, "bond_order": 0.61, "charge": -1.16, "hydrogen_bonds_accepted": 1}, {"atoms": "Si2–N1", "group": "NH₃", "length_ang": 2.021, "bond_order": 0.41, "charge": -0.75, "hydrogen_bonds_accepted": 0, "angle_from_the_leaving_atom": 177}, {"atoms": "Si2–N3", "group": "NH₃", "length_ang": 1.987, "bond_order": 0.42, "charge": -0.74, "hydrogen_bonds_accepted": 0, "angle_from_the_leaving_atom": 92}, {"atoms": "Si2–O4", "group": "OH", "length_ang": 1.771, "bond_order": 0.55, "charge": -0.89, "hydrogen_bonds_accepted": 1, "angle_from_the_leaving_atom": 92}, {"atoms": "Si2–O7", "group": "OH", "length_ang": 1.751, "bond_order": 0.6, "charge": -0.95, "hydrogen_bonds_accepted": 0, "angle_from_the_leaving_atom": 98}, {"atoms": "Si2–O11", "group": "OH", "length_ang": 1.774, "bond_order": 0.55, "charge": -0.9, "hydrogen_bonds_accepted": 1, "angle_from_the_leaving_atom": 93}]}, {"point": "saddle 8", "what": "Between the two ends of its descents, H23 moves from N8 to N5.", "unstable_mode_per_cm": "1010i", "that_mode_mostly_changes": ["N5–H23", "N8–H23"], "free_energy_at_25_C_kJ_per_mol": {"ωB97M-V": 8.9, "PBE0-D3(BJ)": 0.5, "r²SCAN-D4": -14.1, "LC-ωPBE-D3(BJ)": 0.9, "ωB97M-V in C-PCM": 17.8}, "energy_without_thermal_terms_by_ωB97M-V_kJ_per_mol": -92.2, "centre": "Si2", "centre's_charge": 1.75, "centre's_neighbours": [{"atoms": "Si2–N5", "group": "NH(Si), which leaves", "length_ang": 1.89, "bond_order": 0.54, "charge": -1.07, "hydrogen_bonds_accepted": 1}, {"atoms": "Si2–N1", "group": "NH₃", "length_ang": 1.986, "bond_order": 0.44, "charge": -0.76, "hydrogen_bonds_accepted": 0, "angle_from_the_leaving_atom": 90}, {"atoms": "Si2–N3", "group": "NH₃", "length_ang": 2.005, "bond_order": 0.41, "charge": -0.75, "hydrogen_bonds_accepted": 0, "angle_from_the_leaving_atom": 173}, {"atoms": "Si2–O4", "group": "OH", "length_ang": 1.743, "bond_order": 0.59, "charge": -0.93, "hydrogen_bonds_accepted": 0, "angle_from_the_leaving_atom": 95}, {"atoms": "Si2–O9", "group": "OH", "length_ang": 1.749, "bond_order": 0.6, "charge": -0.95, "hydrogen_bonds_accepted": 0, "angle_from_the_leaving_atom": 93}, {"atoms": "Si2–O11", "group": "OH", "length_ang": 1.761, "bond_order": 0.56, "charge": -0.9, "hydrogen_bonds_accepted": 1, "angle_from_the_leaving_atom": 93}], "other_changing_bonds": [{"atoms": "N5–H23", "length_ang": 1.366, "bond_order": 0.37}, {"atoms": "N8–H23", "length_ang": 1.249, "bond_order": 0.49}]}, {"point": "intermediate 7", "what": "an adduct", "molecules": "Si₂H₁₄N₃O₃⁺ + NH₃ + 2 H₂O", "free_energy_at_25_C_kJ_per_mol": {"ωB97M-V": -16.6, "PBE0-D3(BJ)": -18.0, "r²SCAN-D4": -29.4, "LC-ωPBE-D3(BJ)": -20.8, "ωB97M-V in C-PCM": -8.6}, "energy_without_thermal_terms_by_ωB97M-V_kJ_per_mol": -127.4, "centre": "Si2", "centre's_charge": 1.77, "centre's_neighbours": [{"atoms": "Si2–N5", "group": "NH₂(Si), which leaves", "length_ang": 2.003, "bond_order": 0.41, "charge": -0.92, "hydrogen_bonds_accepted": 0}, {"atoms": "Si2–N1", "group": "NH₃", "length_ang": 1.954, "bond_order": 0.46, "charge": -0.76, "hydrogen_bonds_accepted": 0, "angle_from_the_leaving_atom": 88}, {"atoms": "Si2–N3", "group": "NH₃", "length_ang": 1.981, "bond_order": 0.43, "charge": -0.76, "hydrogen_bonds_accepted": 0, "angle_from_the_leaving_atom": 175}, {"atoms": "Si2–O4", "group": "OH", "length_ang": 1.73, "bond_order": 0.61, "charge": -0.92, "hydrogen_bonds_accepted": 0, "angle_from_the_leaving_atom": 92}, {"atoms": "Si2–O9", "group": "OH", "length_ang": 1.731, "bond_order": 0.6, "charge": -0.96, "hydrogen_bonds_accepted": 0, "angle_from_the_leaving_atom": 89}, {"atoms": "Si2–O11", "group": "OH", "length_ang": 1.729, "bond_order": 0.61, "charge": -0.92, "hydrogen_bonds_accepted": 1, "angle_from_the_leaving_atom": 90}]}, {"point": "saddle 9", "what": "Between the two ends of its descents, Si2–N5 breaks.", "unstable_mode_per_cm": "124i", "that_mode_mostly_changes": ["Si2–N5"], "free_energy_at_25_C_kJ_per_mol": {"ωB97M-V": 3.6, "PBE0-D3(BJ)": 5.1, "r²SCAN-D4": -8.9, "LC-ωPBE-D3(BJ)": 4.8, "ωB97M-V in C-PCM": 12.5}, "energy_without_thermal_terms_by_ωB97M-V_kJ_per_mol": -102.5, "centre": "Si2", "centre's_charge": 1.8, "centre's_neighbours": [{"atoms": "Si2–N5", "group": "NH₂(Si), which leaves", "length_ang": 2.489, "bond_order": 0.19, "charge": -0.98, "hydrogen_bonds_accepted": 0}, {"atoms": "Si2–N1", "group": "NH₃", "length_ang": 1.934, "bond_order": 0.47, "charge": -0.75, "hydrogen_bonds_accepted": 0, "angle_from_the_leaving_atom": 86}, {"atoms": "Si2–N3", "group": "NH₃", "length_ang": 1.961, "bond_order": 0.45, "charge": -0.75, "hydrogen_bonds_accepted": 0, "angle_from_the_leaving_atom": 86}, {"atoms": "Si2–O4", "group": "OH", "length_ang": 1.718, "bond_order": 0.63, "charge": -0.88, "hydrogen_bonds_accepted": 1, "angle_from_the_leaving_atom": 81}, {"atoms": "Si2–O9", "group": "OH", "length_ang": 1.695, "bond_order": 0.65, "charge": -0.94, "hydrogen_bonds_accepted": 0, "angle_from_the_leaving_atom": 178}, {"atoms": "Si2–O11", "group": "OH", "length_ang": 1.673, "bond_order": 0.71, "charge": -0.96, "hydrogen_bonds_accepted": 0, "angle_from_the_leaving_atom": 80}]}, "the products' complex"], "barrier_at_25_C_kJ_per_mol": {"ωB97M-V": 52.1, "PBE0-D3(BJ)": 48.8, "r²SCAN-D4": 42.6, "LC-ωPBE-D3(BJ)": 53.7, "ωB97M-V in C-PCM": 56.3}}, "other_minima": [{"point": "intermediate 8", "what": "an adduct", "molecules": "Si₂H₁₁N₃O₂ + NH₄⁺ + 3 H₂O", "free_energy_at_25_C_kJ_per_mol": {"ωB97M-V": 6.0, "PBE0-D3(BJ)": -6.2, "r²SCAN-D4": -17.4, "LC-ωPBE-D3(BJ)": 1.9, "ωB97M-V in C-PCM": 12.6}, "energy_without_thermal_terms_by_ωB97M-V_kJ_per_mol": -101.6, "centre": "Si2", "centre's_charge": 1.76, "centre's_neighbours": [{"atoms": "Si2–N5", "group": "NH(Si), which leaves", "length_ang": 1.74, "bond_order": 0.76, "charge": -1.19, "hydrogen_bonds_accepted": 0}, {"atoms": "Si2–N1", "group": "NH₃", "length_ang": 2.04, "bond_order": 0.39, "charge": -0.76, "hydrogen_bonds_accepted": 0, "angle_from_the_leaving_atom": 91}, {"atoms": "Si2–N3", "group": "NH₃", "length_ang": 1.978, "bond_order": 0.43, "charge": -0.76, "hydrogen_bonds_accepted": 0, "angle_from_the_leaving_atom": 91}, {"atoms": "Si2–O4", "group": "OH", "length_ang": 1.696, "bond_order": 0.65, "charge": -0.89, "hydrogen_bonds_accepted": 1, "angle_from_the_leaving_atom": 118}, {"atoms": "Si2–O10", "group": "O", "length_ang": 1.606, "bond_order": 0.9, "charge": -1.08, "hydrogen_bonds_accepted": 2, "angle_from_the_leaving_atom": 123}]}], "net_reaction": {"about": "That bond's reaction with the neutral reagent, between separate molecules in the continuum with no explicit water, each at 1 mol/L but for water, which is pure. Against eight measured equilibria, ωB97M-V's net reactions are 28 kJ/mol (109%) too favourable for the four in which HF replaces a borate's OH, and 6 (47%) off on average for the rest.", "smiles": "N[Si](N)(O)N[SiH3] + O >> N[SiH3] + N[Si](N)(O)O", "free_energy_at_25_C_kJ_per_mol": {"ωB97M-V": -39.7, "PBE0-D3(BJ)": -37.1, "r²SCAN-D4": -42.0, "LC-ωPBE-D3(BJ)": -36.2, "CCSD(T)": -38.1, "ωB97M-V in C-PCM": -42.7}, "energy_without_thermal_terms_by_ωB97M-V_kJ_per_mol": -24.9}, "other_saddles_or_held_points": {"about": "These are the structures' own B3LYP-D4 energies, with no thermal terms, above the reactants' complex. None is on the paths above.", "list": [{"between": ["intermediate 8", "intermediate 4"], "is_a_saddle": true, "energy_kJ_per_mol": -18.9, "changing_bonds_ang": ["N–H 1.25", "O–H 1.25"]}, {"between": ["intermediate 8", "intermediate 1"], "is_a_saddle": true, "energy_kJ_per_mol": 18.8, "changing_bonds_ang": ["N–H 1.29", "O–H 1.22", "O–H 1.80"]}, {"between": ["intermediate 8", "an adduct"], "is_a_saddle": true, "energy_kJ_per_mol": 20.5, "changing_bonds_ang": ["N–H 1.22", "N–H 1.41"]}, {"between": ["intermediate 3", "an adduct"], "is_a_saddle": true, "energy_kJ_per_mol": 25.3, "changing_bonds_ang": ["N–H 1.26", "N–H 1.35"]}, {"between": ["intermediate 1", "an adduct"], "is_a_saddle": true, "energy_kJ_per_mol": 42.0, "changing_bonds_ang": ["N–H 1.48", "O–H 1.21", "O–H 1.09", "O–H 1.20"]}, {"between": ["an adduct", "an adduct"], "is_a_saddle": true, "energy_kJ_per_mol": 47.8, "changing_bonds_ang": ["O–H 1.23", "N–H 1.26"]}, {"between": ["the reactants' complex", "an adduct"], "is_a_saddle": true, "energy_kJ_per_mol": 48.5, "changing_bonds_ang": ["Si–O 2.34"]}, {"between": ["the reactants' complex", "an adduct"], "is_a_saddle": true, "energy_kJ_per_mol": 54.4, "changing_bonds_ang": ["Si–O 2.67"]}]}, "starts_in_the_search": 9589, "series": ["Si–NHSiH₃, with NH₂ or OH on the centre, in which what changes is the number of OH groups on the centre", "Si(NH₂)₂(OH)–NHSiH₃ with each etchant"], "structures_ang": {"the separate cluster": ["N -0.468 0.579 2.081", "Si -0.015 0.574 0.437", "N 1.290 1.677 0.331", "O -1.118 1.071 -0.710", "N 0.180 -1.072 -0.034", "Si -0.251 -1.839 -1.521", "H -0.494 1.441 2.620", "H -1.112 -0.114 2.453", "H 1.650 1.953 -0.581", "H 2.042 1.643 1.017", "H -1.260 2.024 -0.802", "H 0.674 -1.667 0.631", "H -1.722 -1.955 -1.709", "H 0.326 -3.207 -1.509", "H 0.279 -1.109 -2.703"], "the reactants' complex": ["N -1.958 -1.189 1.912", "Si -1.227 -0.582 0.491", "N 0.463 -1.325 0.650", "O -0.977 0.966 0.253", "N -2.003 -1.361 -0.826", "Si -2.774 -2.912 -0.865", "O 2.392 2.190 -0.935", "N -0.252 2.023 -2.063", "O 1.022 2.172 1.411", "O 1.686 -0.010 2.925", "O 2.060 -0.473 -1.574", "H -1.487 -1.092 2.811", "H -2.965 -1.089 2.035", "H 0.445 -2.349 0.708", "H 0.957 -0.976 1.499", "H 0.199 1.744 1.001", "H 2.299 0.461 -1.363", "H -1.913 -3.950 -0.243", "H -3.021 -3.266 -2.285", "H -4.075 -2.929 -0.145", "H 2.016 2.289 -0.023", "H 2.905 -0.940 -1.648", "H -0.333 1.359 -2.838", "H 0.745 2.264 -1.919", "H -0.784 2.868 -2.291", "H -0.613 1.576 -1.146", "H 0.726 2.997 1.822", "H 3.222 2.690 -0.949", "H 1.538 0.858 2.475", "H 2.649 -0.100 2.991", "H 1.065 -1.069 -0.164", "H -2.006 -0.847 -1.708"], "saddle 1": ["N -0.982 1.842 -0.207", "Si -0.193 0.502 -0.864", "N -1.686 -0.195 -1.761", "O 0.085 -0.884 -0.018", "N 0.934 0.724 -2.132", "Si 1.874 -0.446 -2.995", "O 2.680 -1.242 0.726", "N 0.494 1.226 3.114", "O 1.560 1.407 0.607", "O -1.741 -1.514 1.967", "O -3.701 -0.764 0.189", "H -0.514 2.566 0.325", "H -1.933 2.091 -0.465", "H -2.059 0.457 -2.461", "H -1.456 -1.058 -2.265", "H 1.003 -1.055 0.310", "H -3.087 -1.069 0.902", "H 1.097 -1.708 -3.060", "H 2.145 0.055 -4.365", "H 3.182 -0.747 -2.352", "H 3.204 -1.750 0.087", "H 1.197 1.364 1.550", "H 0.590 0.273 3.472", "H -0.509 1.421 3.067", "H -4.262 -1.529 -0.007", "H 0.883 1.848 3.827", "H 2.260 0.731 0.596", "H 2.869 -1.644 1.589", "H -1.022 -1.288 1.332", "H -1.638 -0.885 2.698", "H -2.471 -0.429 -1.109", "H 1.198 1.698 -2.293"], "intermediate 1": ["N 1.061 -1.071 -1.015", "Si -0.595 -0.760 -0.531", "N -0.889 -0.040 -2.410", "O -0.969 0.825 -0.067", "N -1.907 -1.867 -0.795", "Si -2.658 -2.850 0.410", "O 0.137 3.043 -1.238", "N 2.414 1.447 -0.467", "O -0.353 -1.261 1.137", "O -0.076 0.840 2.713", "O 2.488 1.710 2.366", "H 1.595 -1.720 -0.439", "H 1.270 -1.260 -1.995", "H -0.809 -0.753 -3.141", "H -0.220 0.699 -2.647", "H -0.863 1.010 0.884", "H -2.344 -1.916 -1.713", "H -1.743 -3.855 1.013", "H -3.756 -3.593 -0.266", "H -3.261 -2.076 1.526", "H -0.368 2.307 -0.812", "H -0.055 3.827 -0.702", "H 2.529 1.535 0.567", "H 3.321 1.556 -0.932", "H 1.751 2.176 -0.797", "H 1.997 0.504 -0.694", "H 0.163 -2.066 1.281", "H -1.820 0.376 -2.504", "H -0.145 -0.065 2.304", "H -0.576 0.805 3.542", "H 3.098 1.114 2.827", "H 1.583 1.381 2.595"], "saddle 2": ["N 0.824 -1.173 -1.256", "Si -0.132 0.147 -0.625", "N 0.492 1.251 -2.179", "O -1.670 0.468 -1.183", "N -0.726 -0.811 0.888", "Si 0.374 -1.646 1.982", "O -3.783 -0.931 -0.063", "N -2.059 0.966 2.259", "O 3.496 -0.751 -0.446", "O 0.590 1.251 0.413", "O 3.440 1.556 -1.961", "H 2.542 -0.952 -0.654", "H 1.067 -1.182 -2.246", "H 0.222 0.833 -3.074", "H 1.517 1.393 -2.200", "H -4.506 -1.054 -0.699", "H -1.399 0.091 1.600", "H 0.835 -2.932 1.404", "H 1.542 -0.785 2.263", "H -0.342 -1.931 3.252", "H -4.205 -0.524 0.710", "H 3.515 -0.595 0.510", "H -2.452 1.667 1.625", "H -2.425 0.009 -0.752", "H -1.473 -1.460 0.612", "H -1.459 1.453 2.931", "H 1.157 1.937 0.037", "H 0.567 -2.119 -0.980", "H 0.062 2.180 -2.163", "H -2.833 0.539 2.776", "H 3.677 2.326 -1.423", "H 3.548 0.780 -1.359"], "intermediate 2": ["N 0.801 -1.626 -1.266", "Si -0.029 -1.011 0.093", "N -1.744 -1.387 -0.793", "O -0.409 0.600 0.293", "N 1.719 -0.593 0.972", "Si 2.451 0.987 0.499", "O -0.873 1.476 2.863", "N -0.420 0.904 -3.550", "O -0.518 -1.982 1.349", "O 0.472 -0.772 3.630", "O -1.983 1.776 -1.508", "H 0.337 -1.970 -2.101", "H 1.809 -1.721 -1.335", "H -1.854 -0.929 -1.704", "H -2.530 -1.078 -0.213", "H -1.034 1.053 -0.340", "H -1.429 1.510 -2.315", "H 1.877 2.036 1.359", "H 2.205 1.225 -0.934", "H 3.909 0.875 0.743", "H -0.057 0.061 3.557", "H -0.761 1.216 1.915", "H -0.417 1.457 -4.410", "H 0.547 0.864 -3.218", "H 1.564 -0.596 1.994", "H -1.925 2.742 -1.462", "H -0.189 -1.747 2.243", "H -1.829 1.457 3.018", "H -0.674 -0.051 -3.815", "H 0.486 -1.017 4.567", "H -1.879 -2.391 -0.949", "H 2.376 -1.368 0.818"], "saddle 3": ["N 0.585 -0.096 -2.205", "Si 0.998 -0.113 -0.275", "N 1.952 1.295 -0.469", "O 1.648 -1.657 -0.380", "N 1.565 -0.206 1.657", "Si 1.155 -1.734 2.523", "O -0.584 -0.033 0.141", "N -2.150 -1.920 -0.335", "O -2.023 2.103 -0.616", "O -1.496 0.499 2.638", "O -0.650 2.494 -2.940", "H -0.092 -0.823 -2.454", "H 1.404 -0.245 -2.804", "H 2.422 1.776 0.292", "H 1.969 1.842 -1.324", "H 1.595 -2.131 -1.221", "H 2.581 -0.061 1.709", "H -0.093 -2.298 1.984", "H 0.992 -1.405 3.957", "H 2.296 -2.653 2.347", "H -1.160 2.480 -2.092", "H -1.334 -0.952 -0.104", "H -2.926 -1.623 -0.931", "H 1.154 0.599 2.143", "H -1.676 -2.696 -0.804", "H -2.545 -2.280 0.538", "H -1.481 1.326 -0.303", "H -1.930 2.774 0.077", "H -1.160 0.340 1.719", "H -1.180 1.386 2.864", "H -0.001 3.205 -2.832", "H 0.165 0.804 -2.501"], "intermediate 3": ["N 1.417 -0.998 -1.150", "Si -0.063 -1.191 -0.236", "N -1.071 -1.416 -1.916", "O -0.946 0.069 0.226", "N 1.072 -1.081 1.500", "Si 2.070 0.388 1.789", "O 1.944 1.672 -1.966", "N -0.537 2.464 -0.812", "O -0.570 -2.731 0.179", "O -1.183 0.771 2.761", "O -3.566 0.093 -0.234", "H 1.416 -1.345 -2.109", "H 2.292 -1.295 -0.721", "H -0.973 -0.604 -2.533", "H -2.072 -1.501 -1.716", "H -2.585 0.065 -0.037", "H -3.969 -0.481 0.433", "H 1.354 1.574 1.292", "H 3.333 0.180 1.052", "H 2.333 0.505 3.240", "H 1.799 0.741 -1.643", "H -1.134 0.501 1.796", "H -1.257 2.723 -1.492", "H -0.489 3.184 -0.085", "H 0.384 -1.158 2.259", "H -0.752 1.499 -0.374", "H -0.296 -3.102 1.028", "H 2.728 1.983 -1.488", "H 0.388 2.381 -1.286", "H -1.926 0.266 3.123", "H -0.806 -2.242 -2.462", "H 1.663 -1.918 1.585"], "saddle 4": ["N 1.370 -1.025 -1.201", "Si -0.153 -1.235 -0.396", "N -1.137 -1.552 -1.999", "O -0.964 0.016 0.150", "N 1.231 -1.009 1.673", "Si 2.161 0.476 1.836", "O 1.905 1.648 -1.990", "N -0.478 2.487 -0.704", "O -0.519 -2.739 0.194", "O -1.364 0.464 2.743", "O -3.590 0.232 -0.365", "H 1.450 -1.466 -2.119", "H 2.213 -1.250 -0.676", "H -1.072 -0.761 -2.651", "H -2.136 -1.668 -1.792", "H -2.622 0.139 -0.149", "H -4.045 0.080 0.476", "H 1.302 1.623 1.482", "H 3.308 0.380 0.903", "H 2.678 0.673 3.215", "H 1.743 0.711 -1.694", "H -1.241 0.284 1.768", "H -1.206 2.821 -1.342", "H -0.378 3.153 0.068", "H 0.479 -1.059 2.367", "H -0.721 1.510 -0.330", "H -0.154 -3.005 1.048", "H 2.731 1.908 -1.555", "H 0.428 2.395 -1.213", "H -2.183 0.005 2.978", "H -0.844 -2.389 -2.516", "H 1.806 -1.849 1.792"], "the products' complex": ["N -0.974 2.321 0.852", "Si 0.535 1.187 0.364", "N 2.085 0.083 -0.158", "O 0.706 0.815 1.956", "N -3.056 0.521 -1.169", "Si -3.238 1.403 -2.669", "O -0.384 0.234 -0.625", "N 1.695 -3.331 1.475", "O -0.151 -2.496 -0.936", "O 1.243 2.563 -0.250", "O 2.364 -1.078 2.846", "H -1.384 2.817 0.054", "H -1.731 1.798 1.302", "H 2.963 0.374 0.285", "H 2.244 0.101 -1.171", "H -3.521 0.940 -0.359", "H -3.337 -0.462 -1.207", "H -4.643 1.530 -3.136", "H -2.453 0.687 -3.701", "H -2.685 2.761 -2.450", "H 1.184 -3.981 2.078", "H -1.365 0.394 -0.771", "H 0.327 -2.643 -1.765", "H 1.363 0.129 2.259", "H 1.087 -3.125 0.673", "H 2.152 -1.927 2.331", "H -0.219 -1.516 -0.856", "H -0.682 3.041 1.521", "H 1.949 -0.902 0.092", "H 2.502 -3.846 1.113", "H 2.121 2.510 -0.653", "H 3.302 -0.902 2.675"], "saddle 5": ["N -1.310 -1.032 0.985", "Si 0.054 0.096 1.529", "N 1.504 1.428 2.122", "O -0.348 -0.112 3.148", "N 1.324 -0.848 0.808", "Si 1.387 -2.426 0.101", "O 0.955 2.386 -1.325", "N 0.351 0.078 -2.866", "O -1.709 -0.999 -1.495", "O -0.569 1.445 0.747", "O -2.752 1.370 -0.916", "H -2.206 -0.705 1.354", "H -1.500 -1.088 -0.313", "H 2.005 1.825 1.321", "H 1.092 2.224 2.617", "H 0.444 2.113 -0.524", "H 2.259 -0.448 0.871", "H 0.461 -3.363 0.786", "H 2.777 -2.929 0.243", "H 1.048 -2.456 -1.347", "H 1.876 2.442 -1.029", "H -2.161 -1.799 -1.799", "H -0.462 -0.401 -2.364", "H 0.176 0.337 3.825", "H 1.145 -0.567 -2.932", "H 0.639 0.931 -2.333", "H -1.410 1.368 0.234", "H -1.211 -1.980 1.356", "H 2.215 1.028 2.743", "H 0.068 0.348 -3.812", "H -3.618 1.282 -0.491", "H -2.523 0.456 -1.244"], "intermediate 4": ["N 2.658 1.442 0.394", "Si 0.870 0.621 0.374", "N -0.981 -0.126 0.391", "O 0.975 0.506 2.009", "N 1.432 -0.740 -0.588", "Si 1.636 -2.360 0.026", "O -0.251 -1.074 -2.916", "N -0.922 -0.503 3.641", "O -2.222 2.356 -1.138", "O 0.357 1.973 -0.418", "O -2.650 0.214 -2.756", "H 3.009 1.681 -0.539", "H 2.651 2.314 0.932", "H -1.630 0.467 0.919", "H -1.373 -0.211 -0.552", "H -1.792 -0.277 -2.829", "H 2.219 -0.489 -1.194", "H 2.777 -2.489 0.971", "H 1.867 -3.283 -1.110", "H 0.395 -2.743 0.743", "H 0.284 -0.745 -3.654", "H -2.436 1.611 -1.757", "H -0.546 -0.520 4.593", "H 0.230 0.125 2.583", "H 0.311 -0.938 -2.113", "H -1.785 0.045 3.680", "H -0.592 2.099 -0.673", "H 3.358 0.835 0.831", "H -1.042 -1.058 0.810", "H -1.196 -1.464 3.421", "H -3.288 -0.433 -2.417", "H -2.321 3.164 -1.665"], "saddle 6": ["N -0.232 -0.542 -2.058", "Si 0.015 0.470 -0.401", "N 0.104 0.901 1.499", "O -1.660 0.525 -0.178", "N 0.359 2.025 -1.077", "Si -0.775 3.253 -1.486", "O 1.554 -0.217 -0.300", "N -2.558 -1.709 2.373", "O 2.096 -1.986 1.758", "O -0.502 -1.976 0.545", "O 3.027 -0.546 -2.566", "H -0.973 -0.180 -2.667", "H 0.632 -0.548 -2.611", "H 1.021 1.271 1.767", "H -0.595 1.604 1.756", "H 2.240 -1.638 2.652", "H 1.340 2.247 -1.235", "H -1.514 3.786 -0.309", "H -0.028 4.378 -2.107", "H -1.801 2.781 -2.455", "H -3.412 -1.409 1.895", "H 1.799 -0.795 0.453", "H 2.804 -2.634 1.620", "H -2.235 0.107 -0.832", "H -2.341 -0.982 3.060", "H 3.349 0.331 -2.819", "H 0.290 -2.223 1.057", "H -0.457 -1.520 -1.849", "H -0.074 0.083 2.090", "H -2.802 -2.548 2.904", "H -1.241 -1.902 1.219", "H 2.572 -0.407 -1.700"], "intermediate 5": ["N -0.106 -0.655 -1.917", "Si -0.020 0.319 -0.195", "N 0.048 1.079 1.631", "O -1.727 0.610 -0.238", "N 0.320 1.881 -0.969", "Si -0.807 2.978 -1.638", "O 1.671 -0.074 -0.071", "N -2.378 -1.506 2.299", "O 1.893 -2.560 1.348", "O -0.437 -1.356 0.617", "O 3.077 -0.053 -2.376", "H -0.876 -0.321 -2.503", "H 0.758 -0.514 -2.450", "H 0.837 1.724 1.714", "H -0.800 1.612 1.842", "H 2.128 -2.660 2.284", "H 1.298 2.152 -1.036", "H -1.746 3.591 -0.656", "H -0.040 4.101 -2.251", "H -1.657 2.397 -2.717", "H -3.254 -1.759 1.834", "H 1.919 -0.878 0.417", "H 2.163 -3.389 0.922", "H -2.293 -0.156 -0.395", "H -2.540 -0.611 2.769", "H 3.183 0.874 -2.634", "H 0.314 -1.904 0.947", "H -0.230 -1.665 -1.808", "H 0.153 0.383 2.375", "H -2.216 -2.203 3.030", "H -1.245 -1.418 1.325", "H 2.610 -0.020 -1.500"], "saddle 7": ["N 0.025 -0.604 -1.930", "Si -0.067 0.350 -0.193", "N -0.160 1.118 1.634", "O -1.791 0.512 -0.338", "N 0.179 1.945 -0.946", "Si -0.999 2.940 -1.678", "O 1.649 0.118 0.016", "N -2.315 -1.664 2.175", "O 2.025 -2.374 1.387", "O -0.385 -1.329 0.583", "O 3.157 0.409 -2.203", "H -0.740 -0.328 -2.552", "H 0.899 -0.381 -2.416", "H 0.554 1.841 1.749", "H -1.066 1.561 1.804", "H 2.238 -2.463 2.329", "H 1.134 2.296 -0.969", "H -2.044 3.466 -0.753", "H -0.302 4.130 -2.249", "H -1.734 2.295 -2.804", "H -2.841 -0.796 2.306", "H 1.940 -0.680 0.490", "H 2.384 -3.170 0.965", "H -2.280 -0.302 -0.512", "H -1.997 -1.970 3.099", "H 2.656 0.298 -1.351", "H 0.394 -1.822 0.926", "H -0.017 -1.622 -1.837", "H -0.016 0.435 2.384", "H -2.972 -2.369 1.831", "H -1.252 -1.478 1.300", "H 3.741 -0.362 -2.249"], "intermediate 6": ["N 2.100 1.362 -0.944", "Si 0.236 0.748 -0.462", "N 1.107 -0.968 0.033", "O 0.128 0.016 -2.070", "N -1.411 0.107 0.011", "Si -2.554 -0.460 -1.153", "O -0.257 2.341 -0.994", "N -0.153 0.013 3.461", "O -1.348 -2.015 1.895", "O 2.040 -1.535 -3.193", "O 0.622 1.278 1.187", "H 2.808 1.116 -0.247", "H 2.110 2.383 -1.016", "H 1.325 -1.019 1.031", "H 0.483 -1.753 -0.171", "H -2.269 -2.260 2.072", "H -1.839 0.656 0.758", "H -3.868 -0.603 -0.461", "H -2.190 -1.798 -1.683", "H -2.790 0.437 -2.320", "H -0.644 -0.834 3.099", "H -1.215 2.457 -0.967", "H -1.395 -1.324 1.176", "H -0.123 0.671 -2.735", "H -0.797 0.577 4.025", "H 0.478 2.230 1.279", "H 1.345 -0.951 -2.788", "H 2.421 1.000 -1.846", "H 1.976 -1.164 -0.470", "H 0.647 -0.263 4.040", "H 2.852 -1.009 -3.156", "H 0.176 0.564 2.611"], "saddle 8": ["N -1.221 1.181 0.112", "Si 0.630 0.772 0.704", "N 0.448 2.469 1.756", "O 2.188 0.463 1.421", "N 0.647 -0.747 -0.419", "Si 2.119 -1.700 -0.502", "O -2.664 -1.213 -1.007", "N -0.260 -0.198 -2.807", "O 1.233 1.827 -0.553", "O -2.045 -1.944 1.562", "O -0.162 -0.086 2.022", "H -1.709 0.391 -0.338", "H -2.506 -1.571 -0.098", "H -0.191 2.372 2.550", "H 0.133 3.271 1.204", "H 2.893 1.004 1.043", "H 0.485 -0.449 2.642", "H 1.900 -2.767 -1.518", "H 2.478 -2.372 0.769", "H 3.237 -0.851 -0.974", "H -3.622 -1.073 -1.057", "H -1.825 1.465 0.889", "H 0.230 -0.442 -1.684", "H 0.176 -0.760 -3.543", "H -1.258 -0.429 -2.768", "H -1.224 1.949 -0.564", "H 1.765 1.389 -1.230", "H -0.163 0.790 -3.056", "H -1.628 -2.812 1.667", "H -1.330 -1.281 1.771", "H 1.358 2.728 2.145", "H -0.114 -1.376 -0.140"], "intermediate 7": ["N -1.625 1.164 -0.959", "Si 0.234 0.961 -0.392", "N 0.065 2.734 0.476", "O 1.894 0.819 0.072", "N 0.268 -0.798 -1.351", "Si 1.851 -1.655 -1.339", "O -3.071 -1.381 -1.471", "N 1.482 -0.407 3.015", "O 0.658 1.742 -1.878", "O -2.161 -1.825 1.072", "O -0.400 0.181 1.016", "H -2.087 0.281 -1.241", "H -2.769 -1.664 -0.571", "H -0.382 2.684 1.396", "H -0.454 3.424 -0.076", "H 2.037 0.490 0.970", "H 0.854 -0.672 3.779", "H 1.641 -2.917 -2.092", "H 2.211 -1.981 0.053", "H 2.853 -0.835 -2.041", "H -2.624 -1.981 -2.086", "H -2.208 1.542 -0.206", "H -0.021 -0.642 -2.323", "H 2.071 -1.223 2.834", "H 0.270 -0.016 1.722", "H -1.708 1.805 -1.753", "H 1.612 1.865 -1.968", "H 2.097 0.318 3.393", "H -1.650 -2.638 1.201", "H -1.487 -1.087 1.081", "H 0.998 3.128 0.621", "H -0.450 -1.417 -0.955"], "saddle 9": ["N -1.379 -1.015 0.192", "Si 0.439 -1.298 -0.405", "N 2.320 -1.311 -0.957", "O -0.006 -0.393 -1.796", "N 0.906 0.996 0.440", "Si 1.434 2.230 -0.696", "O -2.038 1.857 0.590", "N -0.274 -0.496 3.307", "O 0.169 -2.877 -0.961", "O -2.101 1.343 -2.124", "O 0.962 -1.673 1.140", "H -2.035 -1.223 -0.566", "H -2.916 1.995 0.974", "H 2.865 -0.504 -0.641", "H 2.471 -1.386 -1.969", "H 0.613 -0.361 -2.538", "H 0.504 -1.248 1.923", "H 2.490 1.646 -1.559", "H 0.283 2.663 -1.510", "H 2.009 3.414 -0.004", "H -2.184 1.786 -0.385", "H -1.610 -1.649 0.961", "H 1.576 0.821 1.193", "H -0.854 0.307 3.050", "H 0.420 -0.151 3.975", "H -1.606 -0.057 0.506", "H -0.157 -2.928 -1.870", "H -0.879 -1.138 3.824", "H -2.865 0.809 -2.387", "H -1.350 0.702 -2.062", "H 2.765 -2.133 -0.537", "H 0.028 1.272 0.892"], "intermediate 8": ["N -1.819 -1.655 0.477", "Si -0.763 -0.181 -0.459", "N 0.137 1.378 -1.280", "O -1.541 0.953 0.534", "N -1.516 -0.568 -1.980", "Si -2.570 -1.821 -2.532", "O 2.014 2.591 0.781", "N 3.026 0.052 -0.086", "O 0.223 1.673 2.618", "O 0.606 -0.853 0.043", "O 0.943 -1.010 2.655", "H -2.844 -1.610 0.447", "H -1.564 -1.634 1.469", "H 0.773 1.100 -2.034", "H -0.518 2.055 -1.683", "H 1.414 2.343 1.531", "H -1.252 0.050 -2.747", "H -2.753 -1.649 -3.993", "H -2.019 -3.178 -2.268", "H -3.903 -1.778 -1.871", "H 2.297 3.501 0.951", "H -0.472 1.529 1.938", "H 3.628 -0.476 0.553", "H -2.333 0.670 1.011", "H 2.957 1.034 0.234", "H 3.437 0.024 -1.023", "H 0.554 0.759 2.784", "H -1.547 -2.588 0.153", "H 0.710 1.896 -0.596", "H 1.996 -0.362 -0.086", "H 0.828 -1.010 1.653", "H 1.873 -1.237 2.806"]}, "run_times": ["search by a learned potential (OrbMol-v2) plus a model of solvation (32 atoms): 689 s on 32 vCPUs (AMD EPYC).", "convergence of saddles, with the descents to their ends, by B3LYP-D4 in C-PCM water, in PySCF, 18 runs (32 atoms): 393 to 1,422 s each on 8 vCPUs (AMD EPYC, Intel Xeon).", "relaxation of the lowest candidates by B3LYP-D4 in C-PCM water, in PySCF, 10 runs (32 atoms): 400 to 699 s each on 8 vCPUs (AMD EPYC, Intel Xeon).", "vibrations by B3LYP-D4 in C-PCM water, in PySCF, 19 runs (32 atoms): 566 to 1,013 s each on 32 vCPUs (AMD EPYC, Intel Xeon).", "def2-TZVPD single points in PySCF, in four functionals in SMD water, and in ωB97M-V also in C-PCM and a vacuum, 31 runs (3 to 32 atoms): 18 to 1,610 s each on 4 vCPUs (AMD EPYC, Intel Xeon).", "search by a learned potential (OrbMol-v2) plus a model of solvation, 3 runs (11 to 17 atoms): 59 to 461 s each on 16 vCPUs (AMD EPYC, Intel Xeon).", "relaxation of the lowest candidates by B3LYP-D4 in C-PCM water, in PySCF, 5 runs (3 to 17 atoms): 17 to 186 s each on 4 vCPUs (AMD EPYC).", "vibrations by B3LYP-D4 in C-PCM water, in PySCF (15 atoms): 123 s on 16 vCPUs (AMD EPYC).", "vibrations by B3LYP-D4 in C-PCM water, in PySCF, 4 runs (3 to 17 atoms): 7 to 412 s each on 4 vCPUs (AMD EPYC).", "search by a learned potential (OrbMol-v2) plus a model of solvation, 2 runs (3 to 7 atoms): 10 to 22 s each on 4 vCPUs (AMD EPYC)."]}